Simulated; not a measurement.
{"step": "CH3N(CH)CHCN(CH2)CH3* + O* → CH3N(C)CHCN(CH2)CH3* + OH*", "face": "Co(0001)", "about": "Part of a network of reactions for the thermal atomic layer deposition of Co on itself. The slab was cut from the crystal at rev-vdW-DF2's lattice (a = 2.478, c = 4.003 Å), and is 6.0 Å thick, with its lowest 50% of atoms held. It's a magnet in rev-vdW-DF2, with up to 1.7 μB on an atom, and the learned potentials that proposed its structures take no spin. In rev-vdW-DF2's tests of this slab with Cl, CO and an adatom, a finer k-mesh than the energies' moved an energy of adsorption by up to 0.02 eV (1.2%), a wider cell (where the site was the same) by 0.01 eV (0.7%), and more held layers by 0.02 eV (0.9%), where the percentages are of those energies' mean size. r²SCAN+rVV10 makes the clean slab a stronger magnet than rev-vdW-DF2 does (1.80 μB an atom against 1.67), and can stand apart on it: counted from CH₄ and H₂, it puts a C atom 0.67 eV higher, against at most 0.13 on the pure metals without spin.", "method": "Plane-wave PAW DFT in our DFT code. rev-vdW-DF2 made the structures and vibrations, from starts that learned potentials proposed, and r²SCAN+rVV10, optB88-vdW and RPBE are single points on those structures. optB88-vdW is close kin to rev-vdW-DF2, so their agreement shows little, and RPBE has no dispersion, so it binds large fragments too weakly. A star marks what is adsorbed. Each fragment is alone in its cell on a clean face, where a film that grows is crowded and rough. Energies are electronic, with no zero-point energy unless they say so. The slab is Co64, with its lowest 32 atoms held, in a cell of 0.85 nm² by 22.5 Å, with a dipole correction. Its k-mesh is 2×2 shifted for structures and 3×3 shifted for energies, which are extrapolated from a Gaussian smearing of 0.2 eV. Each energy had a search for lower electronic states. rev-vdW-DF2's also tested for a magnet, and the other methods have spin only where it found one. Wavenumbers are with the slab held still, so by the reduced mass the stretch of a bond to one of its atoms is too low, by up to about half where that atom is much the lighter. Reactants and products are each at their lowest found, and apart, from runs that aren't among those timed here. Atoms count as bonded within 1.22 times the sum of their covalent radii plus 0.1 Å, and hollows of different stacking aren't told apart.", "search": "The learned potential PET-MAD began 18 scans and 40 guesses with the bonds half made, and refined the lowest, which it also tried at 24 other places. Another learned potential climbed from 32 copies of the lowest tops. DFT tried 3 of the lowest paths, and a lower one may exist. Moves between sites and conformers are taken to be faster than the step. One calculator jumped between all these structures, which is the likely cause of any warning on its trajectory's energy.", "known_errors": ["Against 15 barriers of small molecules on Ru, Rh, Ir and NiAl, derived from measurements (three are those of functionals that match molecular beams, one of them RPBE), the mean absolute error was 0.41 eV (46% of the mean size) in rev-vdW-DF2, 0.50 (55%) in r²SCAN+rVV10, 0.35 (39%) in optB88-vdW and 0.16 (18%) in RPBE. On average rev-vdW-DF2 put the 7 from the gas 0.56 eV (77%) too low, the 5 splittings on the surface 0.29 eV (31%) too low and the 3 recombinations 0.28 eV (22%) too high. In rev-vdW-DF2, 29 differences between them of over 0.2 eV (0.87 on average) were 58% off, and 86% had the right sign. So rev-vdW-DF2 missed our pass mark (0.2 eV and 25%, with differences under 50% off and 85% right in sign). RPBE met it. Trends between faces are barely tested. No measured case had a halogen, a precursor or a large ligand, or was on Mo or a silicide.", "A random 162 steps were searched again on PET-MAD alone, about three times as hard and from another seed. In rev-vdW-DF2 its top was over 0.1 eV lower (about 14% of a typical barrier) in 24, and that much higher in 11. Only 10 of the lower ones were converged saddles that lead to the products, and those were at most 0.5 eV lower.", "As a test of the program alone, VASP made r²SCAN+rVV10 single points on the same structures for 1099 steps of smaller fragments without spin. Its barriers differed from our DFT code's by a mean 0.004 eV (0.6% of their mean size), and by at most 0.03."], "outcome": "The top is a saddle that was converged on DFT's forces, with a negative curvature along its mode. DFT relaxations from its two sides gave the structures before and after it. Those could stop at 0.05 eV/Å, so either may be a shelf and no true minimum.", "top_above_the_reactants_eV": {"rev-vdW-DF2": 1.25, "r²SCAN+rVV10": 1.26, "optB88-vdW": 1.31, "RPBE": 1.29, "range": "0.06 eV, 5% of their mean size (0.06 eV without RPBE)"}, "reaction_energy_eV": {"rev-vdW-DF2": 0.02, "r²SCAN+rVV10": -0.09, "optB88-vdW": -0.06, "RPBE": -0.33, "range": "0.35 eV, 280% of their mean size (0.11 eV without RPBE)", "signs": "too near zero to tell"}, "rates": {"about": "By transition-state theory, at kT/h over the highest in free energy of the top and the two sides, with no tunnelling, diffusion or count of equivalent paths. Where two fragments meet, a constant is per site, and is to be multiplied by both coverages. The adsorbate's atoms vibrate harmonically on a rigid slab, with imaginary modes and those under 50 cm⁻¹ raised to that, which understates the entropy of what is loosely bound.", "°C": [200, 300, 400], "forward": {"rev-vdW-DF2_zero_point_change_to_the_top_eV": -0.13, "rev-vdW-DF2_prefactor_over_the_top_at_300_°C_per_s": "1.0e+13", "log10_rate_constant_per_s": {"rev-vdW-DF2": [1.0, 3.2, 4.7], "r²SCAN+rVV10": [0.9, 3.0, 4.6], "optB88-vdW": [0.4, 2.6, 4.2], "RPBE": [0.6, 2.8, 4.4], "range": [0.6, 0.6, 0.5], "range_without_RPBE": [0.6, 0.6, 0.5]}}, "backward": {"rev-vdW-DF2_zero_point_change_to_the_top_eV": -0.15, "rev-vdW-DF2_prefactor_over_the_top_at_300_°C_per_s": "8.8e+11", "log10_rate_constant_per_s": {"rev-vdW-DF2": [0.5, 2.5, 3.9], "r²SCAN+rVV10": [-0.9, 1.3, 2.9], "optB88-vdW": [-1.0, 1.3, 2.9], "RPBE": [-3.7, -1.0, 0.9], "range": [4.2, 3.5, 3.0], "range_without_RPBE": [1.5, 1.2, 1.0]}}}, "in_rev-vdW-DF2": {"apart": {"CH3N(CH)CHCN(CH2)CH3*": "C to 3 Co (×3); N to 1 Co (×2); C to 1 Co", "O*": "O to 3 Co", "CH3N(C)CHCN(CH2)CH3*": "C to 3 Co; C to 1 Co; N to 1 Co; C to 2 Co", "OH*": "O to 3 Co"}, "along_the_path": {"before": {"eV_against_the_top_on_the_structures_mesh": -1.03, "parting_C1–H2_Å": 1.12, "forming_H2–O19_Å": 2.77, "bonded": "C to 3 Co (×3); N to 1 Co (×2); C to 1 Co; O to 3 Co"}, "top": {"eV_against_the_top_on_the_structures_mesh": 0.0, "parting_C1–H2_Å": 1.37, "forming_H2–O19_Å": 1.3, "bonded": "C to 3 Co (×2); H to 1 Co; N to 1 Co (×2); C to 1 Co; C to 2 Co; O to 3 Co"}, "after": {"eV_against_the_top_on_the_structures_mesh": -0.7, "parting_C1–H2_Å": 2.72, "forming_H2–O19_Å": 0.98, "bonded": "C to 3 Co (×2); N to 1 Co (×2); C to 1 Co; C to 2 Co; O to 2 Co"}}, "at_the_top": {"bonds_to_the_slab_Å": {"C1–Co(s)": [1.92, 1.95, 1.97], "H2–Co(s)": [1.84], "N3–Co(s)": [1.99], "C8–Co(s)": [2.06], "C10–Co(s)": [1.92, 2.13, 2.33], "N11–Co(s)": [2.06], "C12–Co(s)": [2.07, 2.2], "O19–Co(s)": [1.9, 1.94, 2.11]}, "own_bonds_Å": {"C1–H2": 1.37, "C1–N3": 1.42, "N3–C4": 1.47, "N3–C8": 1.47, "C8–C10": 1.43, "C10–N11": 1.41, "N11–C12": 1.44, "N11–C15": 1.47}, "bader_charge_e": -1.8, "bader_charges_e": {"C1": -0.26, "N3": -1.01, "C4": 0.31, "C8": 0.15, "C10": 0.06, "N11": -1.07, "C12": 0.04, "C15": 0.32, "O19": -1.02}, "work_function_eV": {"clean": 5.21, "with_it": 3.6}, "d_band_centre_of_the_bonded_atoms_when_clean_eV": -1.39, "moment_of_the_cell_μB": {"clean": 106.89, "with_it": 103.73}, "largest_move_of_a_slab_atom_Å": 0.11, "wavenumbers_cm-1": "1459i 108 131 137 169 204 214 217 237 275 290 302 309 334 362 414 431 457 472 501 535 567 607 632 760 812 853 894 951 986 1059 1084 1095 1102 1118 1170 1201 1211 1253 1332 1339 1351 1381 1401 1419 1428 1432 1440 2600 2912 2921 2983 2996 3000 3029 3031 3037", "structure_Å": "C1 0.00 0.00 1.31; H2 0.68 1.14 1.67; N3 -1.22 -0.36 1.94; C4 -1.24 -1.36 3.02; H5 -0.44 -2.09 2.83; H6 -1.07 -0.85 3.99; H7 -2.21 -1.86 3.02; C8 -2.22 0.70 2.00; H9 -2.03 1.43 2.80; C10 -3.53 0.33 1.55; N11 -4.67 0.99 2.06; C12 -5.96 0.41 1.74; H13 -5.96 -0.71 1.95; H14 -6.75 0.90 2.31; C15 -4.60 1.99 3.12; H16 -4.39 1.51 4.09; H17 -5.56 2.52 3.17; H18 -3.82 2.72 2.88; O19 1.38 2.19 1.37; Co(s) -1.23 -0.81 0.00; Co(s) -0.04 1.45 0.00; Co(s) 1.24 -0.82 0.09; Co(s) -2.45 1.41 0.07; Co(s) -4.95 1.42 0.07; Co(s) -3.70 -0.82 0.02; Co(s) -6.20 -0.76 0.04; Co(s) 2.55 1.39 0.04; Co(s) 1.24 3.58 0.08"}}, "doubts": ["Some of these results are doubtful; see the notes after them."], "notes_on_the_results": {"doubts": ["CH3N(CH)CHCN(CH2)CH3* changes the cell's moment by -3.3 μB in rev-vdW-DF2, but by -1.0 in r²SCAN+rVV10, so their magnetic states may differ.", "CH3N(C)CHCN(CH2)CH3* changes the cell's moment by -3.2 μB in rev-vdW-DF2, but by -1.2 in r²SCAN+rVV10, so their magnetic states may differ.", "The top changes the cell's moment by -3.2 μB in rev-vdW-DF2, but by -0.7 in r²SCAN+rVV10, so their magnetic states may differ."]}, "run_times": ["a search for a fragment's poses with the learned potential PET-MAD (82 atoms): 602 s on 16 vCPUs (AMD EPYC).", "a search for a step's saddles with the learned potential PET-MAD (83 atoms): 1,608 s on 16 vCPUs (AMD EPYC).", "rev-vdW-DF2 search for a saddle and its ends in our DFT code, with the learned potential PET-MAD choosing the steps, 2 runs (83 atoms): 859 to 1,648 s each on 16 vCPUs (AMD EPYC).", "rev-vdW-DF2 relaxation of a slab in our DFT code (64 atoms): 82 s on 16 vCPUs (Intel Xeon).", "rev-vdW-DF2 single point on a slab in our DFT code, with a search for lower electronic states, 3 runs (64 to 83 atoms): 138 to 427 s each on 16 vCPUs (Intel Xeon).", "r²SCAN+rVV10 single point on a slab in our DFT code, with a search for lower electronic states, 2 runs (64 to 83 atoms): 241 to 298 s each on 16 vCPUs (AMD EPYC).", "optB88-vdW single point on a slab in our DFT code, with a search for lower electronic states, 2 runs (64 to 83 atoms): 277 to 409 s each on 16 vCPUs (Intel Xeon).", "RPBE single point on a slab in our DFT code, with a search for lower electronic states, 2 runs (64 to 83 atoms): 124 to 413 s each on 16 vCPUs (AMD EPYC, Intel Xeon).", "searches for saddles and their ends with a learned potential, and not DFT (83 atoms): 12 s on one shared H100.", "rev-vdW-DF2 force constants of an adsorbate by finite differences in our DFT code, 4 runs (83 atoms): 484 to 694 s each on 16 vCPUs (AMD EPYC, Intel Xeon)."]}